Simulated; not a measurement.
{"formula": "CeMo2O8", "space_group": "P-3m1", "property": "refractive index and optical absorption", "method": {"name": "r²SCAN+rVV10 by independent particles, moved to HSE06's gap, without excitons, local fields, phonons or spin–orbit coupling", "program": "dft", "known_error": "In our tests on 54 crystals with direct gaps over 1.2 eV, it missed the refractive index measured below the gap by 3% on average, while Abbe numbers were about a quarter too high, and absorption near the edge was often only half the measured."}, "notes": ["Local fields would lower the index and the absorption most for light polarised perpendicular to its layers. In our tests on four layered semiconductors, that index less the one within the layers was 0.2 to 0.6 too high, so a large birefringence may be half the real one, and a small one many times too small or of the wrong sign. r²SCAN+rVV10 misplaces the f levels of Ce, so the transitions from or to them are unreliable.", "The onsets share the error of HSE06's gap. In our three tests on gaps that end in an empty f level, HSE06 without spin–orbit coupling lay 0 to 1.1 eV above the measured optical gap.", "Coordinates of k are in the reciprocal axes of the conventional cell.", "The remaining notes are on the crystal's structure and ground state.", "The gap in r²SCAN+rVV10 is typically 20 to 30% too narrow, by our tests."], "caution": "Some of these results are doubtful; see the notes after them.", "structure": {"cell": {"a": 6.279, "c": 4.84}, "sites": [["Ce", "1a", 0, 0, 0], ["Mo", "2d", "1/3", "2/3", 0.3449], ["O", "2d", "1/3", "2/3", 0.6972], ["O", "6i", 0.1754, 0.8246, 0.2415]], "relaxed_in": "r²SCAN+rVV10", "starting_structure": "a calculated one from the Alexandria database"}, "values": {"refractive_index_at_long_wavelengths": 2.14, "electronic_permittivity": 4.57, "refractive_index_at_589_nm": 2.22, "refractive_index_at_589_nm_by_polarisation": {"across c": 2.24, "along c": 2.19}, "birefringence_at_long_wavelengths": 0.045, "birefringence_at_589_nm": 0.059, "abbe_number": 17, "onset_of_direct_absorption_at_1_per_μm_eV": 3.78, "onset_above_band_gap_eV": 0.12, "onset_of_direct_absorption_at_10_per_μm_eV": 3.83, "direct_absorption_at_589_nm_per_μm": 0, "efficiency_of_an_ideal_solar_cell_0.5_μm_thick_by_direct_absorption_percent": 0.4}, "ground_state": {"method": "r²SCAN+rVV10", "program": "dft", "energy_above_hull_meV_per_atom": 52, "magnetic_order": "none"}, "notes_on_the_results": {"notes": ["Every transition is moved up by 1.45 eV, which makes the least direct gap 3.69 eV, as in HSE06. The band gap in HSE06 is 3.66 eV, and without phonons nothing is absorbed between the two.", "The transition across r²SCAN+rVV10's least direct gap, at a point near k = (0, 0.33, 0.4), is forbidden or nearly so: its Kane energy 2|p|²/m is under 0.01 eV. The first transition at that point whose mean Kane energy is 1 eV or more lies 2.89 eV higher.", "The polarisations' onsets lie close together: their spread, from where one reaches 1 per μm to where all do, is 0.01 eV.", "Up to 11 eV, the mean ε₂, smoothed by 0.1 eV, has peaks of 4.3 at 4.3 eV, 8.2 at 6.7 eV and 6.1 at 9.4 eV.", "Spin–orbit coupling, which is left out, narrows the least direct gap by 0.19 eV, and may move the onsets by as much.", "The remaining notes are on the crystal's structure and ground state.", "The crystal's relaxation moved far from the starting structure."]}, "run_times": {"this_property": ["HSE06 single point with band energies (11 atoms, 80 k-points, bands at 6 k-points): 85 s on 16 vCPUs (Intel Xeon).", "r²SCAN+rVV10 single point with independent-particle optics (11 atoms, 150 k-points, 102 bands, k·p interpolation between the k-points): 43 s on 4 vCPUs (Intel Xeon).", "r²SCAN+rVV10 single point with independent-particle optics (11 atoms, 150 k-points, 1 k-point for the optics, 39 empty bands): 21 s on 4 vCPUs (Intel Xeon).", "Together these used 27 vCPU-minutes."]}}